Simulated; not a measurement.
{"formula": "Ba8NiCu2", "space_group": "C2/m", "property": "magnetic moments under pressure", "method": {"name": "r²SCAN+rVV10, from cells of slightly less and more volume with the shape and atoms relaxed, at 0 K", "program": "dft", "known_error": "In our tests of r²SCAN on three strongly magnetic metals, the net moment's fall with pressure was within 12% of the measured one in two of them, but three times too small in YFe₂, and in 29 crystals whose d ln m/d ln V was 1 or more, another meta-GGA found no magnetic order in half, and typically differed by a factor of two in the rest."}, "notes": ["Its molecules, chains or layers are only weakly bound to one another, so the modulus, and any slope per GPa, is rough.", "The remaining notes are on the crystal's structure and ground state.", "r²SCAN+rVV10 can give a metal moments that are too large, or that the real one lacks, and can choose the wrong order."], "caution": "Some of these results are doubtful; see the notes after them.", "values": {"log_moment_slope_with_log_volume": 0.14, "hydrostatic_bulk_modulus_GPa": 10.2}, "structure": {"cell": {"a": 14.889, "b": 8.488, "c": 8.367, "beta": 91.42}, "sites": [["Ba", "4i", 0.198, 0, 0.8883], ["Ba", "4i", 0.2844, 0, 0.403], ["Ba", "8j", 0.0364, 0.2462, 0.2483], ["Ni", "2a", 0, 0, 0], ["Cu", "4i", 0.079, 0, 0.5402]], "relaxed_in": "r²SCAN+rVV10", "starting_structure": "a calculated one from the Alexandria database"}, "ground_state": {"method": "r²SCAN+rVV10", "program": "dft", "energy_above_hull_meV_per_atom": 67, "magnetic_order": "ferromagnetic", "kind_of_order_is_decided_in_this_method": false}, "notes_on_the_results": {"notes": ["With 2% less and more volume (steps of 0.02 in ln V), and the shape and atoms relaxed, in the same magnetic order, the pressure changes by +0.21 and −0.20 GPa, which is a bulk modulus of 10.2 GPa. Each 1% of volume changes a by 0.37%, b by 0.39% and c by 0.23%, and the angles too.", "The integral of the spin density's size, which is 0.29 μB per atom, changes by −0.32% when squeezed and by +0.26% when stretched, so d ln m/d ln V is 0.14. The net moment changes by 0.000 and −0.004 μB per formula unit.", "Its elastic constants didn't settle whether the structure is mechanically stable, and these results are for it with its symmetry kept.", "The remaining notes are on the crystal's structure and ground state.", "The magnetic order is undecided, since no order with opposed spins was tried."]}, "run_times": {"this_property": ["r²SCAN+rVV10 relaxation in a fixed cell, 9 runs (11 atoms, 180 k-points, spin-polarised): from 1.9 min (2 steps) to 6.5 min (4 steps) on 16 vCPUs (Intel Xeon), summing to 27 min."]}}